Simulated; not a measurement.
{"formula": "SrIr2Al10", "space_group": "Cmcm", "property": "relaxed structure and formation energy", "method": {"name": "r²SCAN", "program": "dft", "known_error": "On alloys and other crystals with few anions or none in our tests, it missed measured formation enthalpies by 0.05 eV per atom and volumes by 1.5% on average. Its competing phases and elements may have used any of our builds. Put on one zero, their energies agreed within 0.13 meV per atom in nine of ten, but about one magnetic run in fifty ended in another state."}, "notes": ["A learned potential took the relaxation's first steps, and DFT finished it. No distortion of lower symmetry was looked for, except any that an order of spins or orbitals brings, so the crystal may be unstable against one.", "The values with spin–orbit coupling rest on a further run, with no atom moved. All the others leave it out.", "The hull is built from a list of measured and predicted phases of these elements, in the same method. Most of those were relaxed by a learned potential and then loosely by DFT, which in a few left the potential's cell as it was.", "In our tests the cohesive energies of 22 transition metals missed by 0.4 eV per atom on average, and a compound carries its elements' errors in proportion.", "The states at the Fermi level are averaged over about 0.1 eV.", "A label such as Al1 counts that element's sites, in the structure's order.", "The formation energy is relative to fcc Sr (ferromagnetic in r²SCAN, unlike the real metal; the moments lower that metal by about 8 meV per Sr atom), fcc Ir and fcc Al.", "Our list of phases has no other structure of this formula, so none was compared."], "values": {"formation_energy_eV_per_atom": -0.559, "energy_above_hull_meV_per_atom": 0, "cohesive_energy_eV_per_atom": 4.56, "band_gap_eV": 0.0, "states_at_fermi_level_per_eV_per_atom": 0.14, "unenhanced_sommerfeld_coefficient_mJ_per_K2_per_mol_of_atoms": 0.34, "density_g_per_cm3": 5.73, "volume_Å3_per_atom": 16.53, "magnetic_order": "none", "formation_energy_with_spin_orbit_eV_per_atom": -0.551, "band_gap_with_spin_orbit_eV": 0.0, "states_at_fermi_level_with_spin_orbit_per_eV_per_atom": 0.14, "dimensions_of_bonding": 3, "is_polar": false, "nearest_neighbours_Å": {"Ir–Al": 2.59, "Al–Al": 2.67, "Sr–Al": 3.2}, "neighbours": {"Sr": "16 Al at 3.20 to 3.65 Å and 4 Ir at 3.48 Å", "Ir": "10 Al at 2.59 to 2.77 Å and 2 Sr at 3.48 Å [icosahedron]", "Al1": "2 Ir at 2.59 Å, 8 Al at 2.71 to 2.89 Å and 2 Sr at 3.32 Å [distorted icosahedron]", "Al2": "2 Ir at 2.62 Å, 8 Al at 2.67 to 2.88 Å and 2 Sr at 3.24 and 3.25 Å [distorted icosahedron]", "Al3": "8 Al at 2.67 to 3.08 Å, 2 Ir at 2.69 Å and 1 Sr at 3.20 Å", "Al4": "9 Al at 2.67 to 3.08 Å, 2 Ir at 2.77 Å and 1 Sr at 3.22 Å", "Al5": "2 Ir at 2.59 Å, 8 Al at 2.71 to 2.85 Å and 2 Sr at 3.24 and 3.65 Å"}, "lowest_mixture_of_other_formulas": [{"formula": "IrAl3", "space_group": "P6_3/mmc", "share_of_atoms": 0.615, "formation_energy_eV_per_atom": -0.742, "structure_is_from": "the Materials Project"}, {"formula": "SrAl4", "space_group": "I4/mmm", "share_of_atoms": 0.385, "formation_energy_eV_per_atom": -0.26, "structure_is_from": "the Materials Project"}], "energy_above_that_mixture_meV_per_atom": -2}, "structure": {"cell": {"a": 9.104, "b": 10.331, "c": 9.14}, "sites": [["Sr", "4c", 0, 0.1237, 0.25], ["Ir", "8d", 0.25, 0.25, 0], ["Al", "8e", 0.2246, 0, 0], ["Al", "8f", 0, 0.1619, 0.6027], ["Al", "8f", 0, 0.3798, 0.0537], ["Al", "8g", 0.1467, 0.628, 0.25], ["Al", "8g", 0.2256, 0.3664, 0.25]], "relaxed_in": "r²SCAN", "before_relaxation": {"source": "a calculated one from the Alexandria database", "space_group": "Cmcm", "cell": {"a": 9.17, "b": 10.381, "c": 9.21}, "sites": [["Sr", "4c", 0, 0.1242, 0.25], ["Ir", "8d", 0.25, 0.25, 0], ["Al", "8e", 0.2226, 0, 0], ["Al", "8f", 0, 0.1612, 0.6031], ["Al", "8f", 0, 0.3796, 0.053], ["Al", "8g", 0.1469, 0.628, 0.25], ["Al", "8g", 0.2228, 0.3664, 0.25]]}}, "notes_on_the_results": {"notes": ["The relaxed crystal is itself among the listed phases, one from Alexandria.", "No moments survive from a start with parallel spins."]}, "run_times": {"relaxation_and_ground_state": ["The learned potential PET-MAD, first guess at the structure, which DFT may not use (26 atoms): 12 s on 4 vCPUs (AMD EPYC).", "r²SCAN single point, 2 runs (26 atoms): 17 s (72 k-points, light settings) and 31 s (32 k-points, spin-polarised) on 4 vCPUs (AMD EPYC).", "r²SCAN single point, 2 runs (26 atoms): 8 s (72 k-points, spin-polarised, light settings) and 10 s (240 k-points) on 16 vCPUs (AMD EPYC).", "r²SCAN relaxation (26 atoms, 108 k-points, 5 steps): 19 s on 16 vCPUs (AMD EPYC).", "r²SCAN single point with band energies (26 atoms, 108 k-points, bands at 109 k-points): 22 s on 16 vCPUs (AMD EPYC).", "r²SCAN single point with density of states (26 atoms, 64 k-points, 512-point k-mesh for the density of states): 15 s on 16 vCPUs (AMD EPYC).", "r²SCAN+SOC single point with density of states (26 atoms, 64 k-points, 512-point k-mesh for the density of states): 58 s on 16 vCPUs (AMD EPYC).", "Together these used 39 vCPU-minutes."]}}